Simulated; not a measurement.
{"title": "On bare amorphous HfO₂, one Hf atom takes 4 acac", "sort": "removal by an acid", "process": "A model of a step in thermal atomic layer etching. Materials and reagents are varied systematically, so this pair needn't be a known or workable etch.", "surface": "bare amorphous HfO₂. The reacting atom is one of the top Hf atoms, chosen for its low coordination. It starts with 5 O as neighbours.", "notation": "Each energy is that of its equation's right side less the left, so it's negative where energy is released. What isn't in square brackets is a gas. acac is acetylacetonate.", "series": [{"series": "On oxides, a metal atom takes 4 acac", "what_changes": "the surface", "here": "bare amorphous HfO₂"}, {"series": "On bare amorphous HfO₂, one Hf atom takes 4 of an anionic ligand", "what_changes": "the ligand", "here": "acac"}, {"series": "On bare amorphous HfO₂, one Hf atom takes one acac after another", "what_changes": "their number", "here": 4}, {"series": "On oxides, a metal atom takes as many acac as its valence", "what_changes": "the surface", "here": "bare amorphous HfO₂"}], "method": {"slab": "The slab was cut from a glass that the learned potential PET-MAD-S 1.6 quenched from the melt, and that r²SCAN+rVV10 relaxed to zero stress. Its lower part is held, and carries three split water molecules. That potential placed the water, and annealed the slab, and r²SCAN+rVV10 then chose among several forms. For this record DFT relaxed all but the 49 held atoms of the slab's 93 (Hf₂₈H₆O₅₉), in a periodic cell of 11.05 by 10.82 Å at 92° (1.19 nm²) that is 30 Å high.", "dft": "Plane-wave PAW DFT in our DFT code, with a cutoff of 570 eV (around which the plane waves fade out), the Γ point alone, Gaussian smearing of 0.02 eV and a dipole correction. Each gas is one molecule in a box, at the same cutoff. Structures were converged on r²SCAN+rVV10's own forces, to 0.03 eV/Å unless a doubt says otherwise, by our optimiser, in which a learned potential only chooses the next point. Each energy is then a single point with a search for lower electronic states, magnetic ones included. The values in HSE06-D3(BJ), rev-vdW-DF2, RPBE and ωB97M-V are such single points on r²SCAN+rVV10's structures, and not those methods' own minima or saddles. RPBE has no dispersion term, so can put a state that dispersion binds, as it does a large adsorbed molecule, far too high.", "search": "Each changed surface was searched with the potential PET-MAD-S 1.6, learned from r²SCAN without spin, with D3(BJ) added, in 576 to 720 relaxations from random starts, short hot dynamics, ligands placed anew, hops of anions and hops of protons. Only forms in which every ligand is whole and bonded to the reacting atom, and no other metal atom has moved by over 1.6 Å, were counted. Those counts include a deeper search, from new starts and with more moves of anions, for the surface with 3 acac on its Hf atom and 3 H on its O atoms, the surface with 4 acac on its Hf atom and 4 H on its O atoms and the surface without its Hf atom and with 4 H in its place. The vacancy was also searched without the limit on moves, which gained 0.1 eV at most. Molecules' shapes and spins were searched with the learned potential OrbMol-v2. DFT relaxed the lowest one or few of each, and its own lowest is given. A lower form may exist."}, "known_errors": ["This sort missed our check against whether acetylacetone etches oxide powders continuously, a little or not at all, which tests only an order. Over 9 cases, the energy of an atom's whole removal from one flat face in r²SCAN+rVV10 put 7 of 20 like pairs (35%) in the measured order, where the mark was 75% and chance gives 50%. So these energies alone don't tell which oxides an acid etches. No other acid was tested. Split afterwards, 4 of 6 pairs of one valence were right, but only 3 of the other 14. The likely reason is that these energies lack the entropy of the gas that is used up, and so favour a metal that takes more ligands.", "A search with twice the effort and another seed led DFT to a form of one of the changed surfaces over 0.1 eV lower in 11 of 46 repeated cases (by up to 1.33 eV). Those repeats were made without any deeper search. On halides, slabs with 1.5 to 2.1 times the atoms changed 12 cases' energies by 0.076 eV on average (2.1% of their mean size), and by at most 0.22. VASP, on the same structures and where it found the same total moments, changed 26 cases' energies by 0.035 eV on average (1.3% of their mean size), and by at most 0.18. A finer k-mesh changed 24 cases' energies by 0.007 eV on average (0.2% of their mean size), and by at most 0.08.", "With two or more ligands on the atom, one search alone can miss a far lower form. ", "Molecules and crystals passed our check of the changes between like cases, against measured or tabulated enthalpies, which include the vibrations that these energies lack. r²SCAN+rVV10's mean errors, with their shares of the enthalpies' mean size, were 0.17 eV (5%) for 19 sublimations of halides, 0.10 eV (9%) for 13 gaseous dimers and adducts, 0.31 eV (33%) for 9 gas reactions that each exchange two to four F for Cl (half of it from InF₃ alone) and 0.33 eV (35%) for 4 reactions that form gaseous acetylacetonates. In the first two groups its values mostly lie above the enthalpies. On r²SCAN+rVV10's structures the four shares were 4, 8, 50 and 52% in HSE06-D3(BJ); 11, 10, 39 and 46% in rev-vdW-DF2; 43, 42, 41 and 53% in RPBE; 4, 5, 35 and 24% in ωB97M-V.", "Energies are electronic ones, extrapolated to no smearing, with no zero-point, thermal or entropy terms and no spin–orbit coupling. They hold for this slab and coverage, and the slab's size wasn't varied for this case.", "These are differences between minima. No barrier was calculated, nor any decomposition of the ligands, and each gas is the one written molecule, though some would condense or form larger ones."], "doubts": ["This is one patch of 1.2 nm² of one glass, whose sites differ from each other and from other patches'.", "Some of these results are doubtful; see the notes after them."], "values": [{"quantity": "energy to take up the last ligand from its acid", "definition": "[the surface with 3 acac on its Hf atom and 3 H on its O atoms] + Hacac → [the surface with 4 acac on its Hf atom and 4 H on its O atoms]", "eV": {"r²SCAN+rVV10": -0.82, "HSE06-D3(BJ)": -0.68, "rev-vdW-DF2": -0.6, "RPBE": 0.44, "ωB97M-V": -0.94}, "agreement": "The 4 methods with dispersion agree on the sign, and span 0.34 eV, or 41% of r²SCAN+rVV10's value. RPBE, without dispersion, has the opposite sign to r²SCAN+rVV10."}, {"quantity": "energy for the atom to leave with its ligands", "definition": "[the surface with 4 acac on its Hf atom and 4 H on its O atoms] → [the surface without its Hf atom and with 4 H in its place] + Hf(acac)₄", "eV": {"r²SCAN+rVV10": 2.88, "HSE06-D3(BJ)": 3.11, "rev-vdW-DF2": 2.31, "RPBE": -0.99, "ωB97M-V": 3.13}, "agreement": "The 4 methods with dispersion agree on the sign, and span 0.82 eV, or 28% of r²SCAN+rVV10's value. RPBE, without dispersion, has the opposite sign to r²SCAN+rVV10."}, {"quantity": "energy of the whole removal from this site", "definition": "[the starting surface] + 4 Hacac → [the surface without its Hf atom and with 4 H in its place] + Hf(acac)₄", "eV": {"r²SCAN+rVV10": -4.0, "HSE06-D3(BJ)": -3.55, "rev-vdW-DF2": -3.39, "RPBE": -1.95, "ωB97M-V": -4.16}, "agreement": "The 4 methods with dispersion agree on the sign, and span 0.77 eV, or 19% of r²SCAN+rVV10's value. RPBE, without dispersion, has the same sign as r²SCAN+rVV10."}], "notes": ["In the search for the surface with 3 acac on its Hf atom and 3 H on its O atoms, the learned potential met a form 0.28 eV below its own lowest, in which a ligand was no longer bonded to the reacting atom, and which DFT didn't calculate. That form was passed over, so the state may be metastable.", "With 3 acac, the Hf atom has moved 2.8 Å from its site, and is already partly removed.", "With 3 acac, a ligand is mainly bonded to a neighbouring Hf atom.", "In the search for the surface with 4 acac on its Hf atom and 4 H on its O atoms, the learned potential met a form 0.33 eV below its own lowest, in which a ligand was no longer bonded to the reacting atom, and which DFT didn't calculate. That form was passed over, so the state may be metastable.", "With 4 acac, the Hf atom has moved 5.6 Å from its site, and is already partly removed."], "states": {"about": "All of these are r²SCAN+rVV10's, unless a key names another method. An atom's number is its place in the cell, and a bonded neighbour is any atom within about 1.3 times the sum of the covalent radii. A slab's gap and edges are those of the whole thin slab at its k-points, surface states and underside included, so they aren't the material's own. Where a molecule has no bound empty level, its LUMO is a state of its box. The dipole is the whole cell's, and is positive where its positive end is on top. Numbers differ from state to state. Positions are those of the reacting atom, its ligands and their bonded neighbours, or of the atoms around a vacancy, with the vacuum along +z.", "each": [{"state": "the starting surface", "formula": "Hf₂₈H₆O₅₉", "bonded_neighbours_Å": {"Hf84": "O68 2.01, O83 2.01, O54 2.02, O81 2.06, O78 2.22"}, "bonds_that_tie_it_to_the_surface_Å": {"Hf84": [2.01, 2.01, 2.02, 2.06, 2.22]}, "bader_charges_e": {"Hf84": 2.67}, "gap_eV": {"r²SCAN+rVV10": 4.29, "HSE06-D3(BJ)": 5.35}, "band_edges_from_the_vacuum_eV": {"r²SCAN+rVV10": {"highest_filled": -7.09, "lowest_empty": -2.8}, "HSE06-D3(BJ)": {"highest_filled": -7.79, "lowest_empty": -2.43}}, "dipole_e_Å": -0.37, "positions_Å": "O54 0.50 6.81 13.90; O68 3.05 8.14 14.26; O78 0.85 4.96 15.83; O81 3.36 5.31 15.56; O83 0.99 8.44 15.93; Hf84 1.97 6.80 15.29"}, {"state": "the surface with 3 acac on its Hf atom and 3 H on its O atoms", "formula": "Hf₂₈C₁₅H₃₀O₆₅", "other_starts_relaxed_by_dft_lie_higher_by_eV": [0.11, 0.11, 0.36], "bonded_neighbours_Å": {"Hf84": "O81 1.99, O78 2.07, O100 2.08, O94 2.11, O117 2.14, O111 2.15, O131 2.70", "H108": "O83 0.97", "H109": "O68 0.96", "H110": "O82 0.96"}, "bonds_that_tie_it_to_the_surface_Å": {"Hf84": [1.99, 2.07]}, "ligands'_bonds_to_metal_atoms_Å": ["acac: O94–Hf84 2.11, O100–Hf84 2.08", "acac: O111–Hf84 2.15, O117–Hf84 2.14", "acac: O125–Hf74 2.23, O131–Hf79 2.24, O131–Hf84 2.70"], "rise_from_its_starting_place_Å": 2.37, "bader_charges_e": {"Hf84": 2.75, "O94": -1.25, "O100": -1.25, "O111": -1.25, "O117": -1.26, "O125": -1.25, "O131": -1.29, "sum over the ligands": -2.11}, "gap_eV": {"r²SCAN+rVV10": 3.18, "HSE06-D3(BJ)": 4.18}, "dipole_e_Å": 0.88}, {"state": "the surface with 4 acac on its Hf atom and 4 H on its O atoms", "formula": "Hf₂₈C₂₀H₃₈O₆₇", "other_starts_relaxed_by_dft_lie_higher_by_eV": [0.08, 0.11, 0.11], "bonded_neighbours_Å": {"Hf84": "8 O at 2.04 to 2.41", "H108": "O83 0.96", "H109": "O68 0.99", "H124": "O81 0.98", "H153": "O82 0.96"}, "bonds_that_tie_it_to_the_surface_Å": {"Hf84": [2.04]}, "ligands'_bonds_to_metal_atoms_Å": ["acac: O94–Hf84 2.21, O100–Hf84 2.18", "acac: O110–Hf84 2.11, O116–Hf79 2.16", "acac: O125–Hf55 2.43, O125–Hf84 2.24, O131–Hf84 2.15", "acac: O139–Hf74 2.41, O139–Hf84 2.41, O145–Hf84 2.16"], "rise_from_its_starting_place_Å": 3.87, "bader_charges_e": {"Hf84": 2.8, "O94": -1.24, "O100": -1.26, "O110": -1.26, "O116": -1.25, "O125": -1.27, "O131": -1.24, "O139": -1.27, "O145": -1.25, "sum over the ligands": -2.87}, "gap_eV": {"r²SCAN+rVV10": 3.02, "HSE06-D3(BJ)": 4.06}, "band_edges_from_the_vacuum_eV": {"r²SCAN+rVV10": {"highest_filled": -4.83, "lowest_empty": -1.81}, "HSE06-D3(BJ)": {"highest_filled": -5.49, "lowest_empty": -1.43}}, "dipole_e_Å": 1.18, "positions_Å": "Hf55 5.05 4.41 15.85; O68 3.26 8.25 14.28; O72 4.35 2.98 17.17; Hf74 5.11 1.23 16.33; Hf79 1.81 3.09 15.12; O81 3.67 5.79 15.32; O82 3.44 -0.09 16.72; O83 1.00 8.86 15.94; Hf84 4.10 3.36 19.16; O94 4.26 5.01 20.62; C95 4.82 5.16 21.73; C96 5.04 6.57 22.18; C97 5.23 4.09 22.54; C98 4.95 2.77 22.20; C99 5.26 1.65 23.15; O100 4.41 2.42 21.10; H101 5.75 7.04 21.49; H102 5.42 6.65 23.19; H103 4.11 7.13 22.09; H104 5.69 4.29 23.50; H105 5.94 0.95 22.66; H106 4.34 1.10 23.37; H107 5.70 2.00 24.08; H108 1.40 8.06 16.31; H109 3.42 7.40 14.76; O110 2.72 1.76 19.18; C111 1.60 1.44 19.72; C112 1.67 0.82 21.09; C113 0.38 1.64 19.11; C114 0.21 2.23 17.84; C115 -1.18 2.59 17.40; O116 1.17 2.50 17.09; H117 2.04 1.56 21.80; H118 2.41 0.01 21.08; H119 0.71 0.44 21.42; H120 -0.52 1.33 19.65; H121 -1.31 2.50 16.33; H122 -1.36 3.65 17.65; H123 -1.95 2.01 17.92; H124 2.71 5.62 15.46; O125 4.38 5.26 18.01; C126 3.83 6.42 18.14; C127 4.61 7.62 17.71; C128 2.54 6.57 18.64; C129 1.74 5.49 19.00; C130 0.27 5.70 19.17; O131 2.17 4.30 19.18; H132 4.10 8.55 17.97; H133 4.76 7.59 16.63; H134 5.60 7.57 18.17; H135 2.10 7.56 18.63; H136 -0.18 5.63 18.17; H137 0.04 6.69 19.56; H138 -0.15 4.92 19.80; O139 5.29 1.31 18.74; C140 6.28 0.88 19.44; C141 6.42 -0.59 19.60; C142 7.21 1.74 20.03; C143 7.18 3.13 19.86; C144 8.33 3.97 20.32; O145 6.21 3.77 19.35; H146 5.48 -1.00 19.99; H147 7.24 -0.87 20.25; H148 6.56 -1.02 18.60; H149 8.05 1.30 20.55; H150 9.24 3.39 20.47; H151 8.06 4.45 21.27; H152 8.50 4.76 19.60; H153 2.84 0.08 17.45"}, {"state": "Hacac", "formula": "C₅H₈O₂", "bonded_neighbours_Å": {"H1": "O8 1.03"}, "bader_charges_e": {"H1": 0.65, "O8": -1.2}}, {"state": "the surface without its Hf atom and with 4 H in its place", "formula": "Hf₂₇H₁₀O₅₉", "other_starts_relaxed_by_dft_lie_higher_by_eV": [0.0, 0.24, 0.24], "bonded_neighbours_Å": {"H93": "O68 0.96", "H94": "O81 0.96", "H95": "O82 0.96", "H96": "O83 0.96", "O68": "H93 0.96, Hf48 2.15, Hf64 2.19", "O54": "Hf62 2.09, Hf69 2.10, Hf33 2.12", "O81": "H94 0.96, Hf55 2.08, Hf79 2.29", "O83": "H96 0.96, Hf64 2.19, Hf69 2.22", "O78": "Hf62 1.96, Hf79 1.99"}, "gap_eV": {"r²SCAN+rVV10": 4.46, "HSE06-D3(BJ)": 5.53}, "dipole_e_Å": 0.08, "positions_Å": "O54 0.31 6.95 13.90; O68 3.13 8.26 14.29; O78 0.67 4.58 16.00; O81 3.22 4.90 15.92; O82 3.17 10.63 16.75; O83 0.94 8.94 15.94; H93 2.88 7.48 14.80; H94 2.76 5.45 16.56; H95 2.58 10.69 17.51; H96 1.19 8.45 16.72"}, {"state": "Hf(acac)₄", "formula": "HfC₂₀H₂₈O₈", "other_starts_relaxed_by_dft_lie_higher_by_eV": [0.0], "bonded_neighbours_Å": {"Hf1": "8 O at 2.15 to 2.19"}, "bader_charges_e": {"Hf1": 2.81, "O2": -1.24, "O8": -1.24, "O16": -1.24, "O22": -1.24, "O30": -1.24, "O36": -1.24, "O44": -1.24, "O50": -1.24}, "homo_lumo_gap_eV": {"r²SCAN+rVV10": 3.56, "HSE06-D3(BJ)": 4.37}, "positions_Å": "Hf1 10.89 11.56 10.70; O2 10.85 9.41 10.53; C3 11.74 8.51 10.58; C4 11.23 7.12 10.84; C5 13.10 8.73 10.40; C6 13.60 9.99 10.04; C7 15.05 10.17 9.71; O8 12.89 11.04 9.97; H9 10.46 6.87 10.10; H10 10.74 7.10 11.82; H11 12.02 6.37 10.81; H12 13.78 7.89 10.43; H13 15.14 10.59 8.70; H14 15.61 9.23 9.76; H15 15.49 10.90 10.40; O16 9.60 13.33 10.81; C17 8.40 13.51 11.17; C18 7.79 14.83 10.76; C19 7.65 12.59 11.91; C20 8.23 11.42 12.42; C21 7.43 10.52 13.31; O22 9.42 11.06 12.20; H23 8.41 15.64 11.14; H24 6.77 14.94 11.11; H25 7.81 14.89 9.67; H26 6.64 12.84 12.17; H27 7.35 9.54 12.83; H28 6.43 10.90 13.51; H29 7.96 10.38 14.25; O30 11.94 10.87 12.50; C31 13.03 11.21 13.06; C32 13.56 10.25 14.09; C33 13.72 12.39 12.77; C34 13.19 13.36 11.93; C35 13.90 14.67 11.74; O36 12.10 13.24 11.29; H37 12.80 10.09 14.85; H38 14.48 10.60 14.55; H39 13.73 9.28 13.61; H40 14.64 12.60 13.30; H41 13.21 15.49 11.98; H42 14.17 14.78 10.69; H43 14.79 14.75 12.35; O44 11.18 12.52 8.80; C45 10.40 12.93 7.89; C46 11.00 13.92 6.93; C47 9.08 12.51 7.74; C48 8.53 11.51 8.55; C49 7.15 10.99 8.26; O50 9.13 10.99 9.53; H51 11.30 14.81 7.49; H52 10.31 14.20 6.14; H53 11.91 13.50 6.50; H54 8.50 12.90 6.91; H55 6.69 11.46 7.39; H56 6.52 11.15 9.14; H57 7.21 9.91 8.11"}]}, "notes_on_the_results": {"doubts": ["In the surface with 3 acac on its Hf atom and 3 H on its O atoms the ligands come within 2.5 Å of their periodic images, so its energy is that of a crowded layer.", "In the surface with 4 acac on its Hf atom and 4 H on its O atoms the ligands come within 2.4 Å of their periodic images, so its energy is that of a crowded layer."]}, "run_times": ["r²SCAN+rVV10 relaxation in our DFT code, with the learned potential PET-MAD choosing the steps, 17 runs (93 to 153 atoms): 36 to 269 s each on 16 vCPUs (AMD EPYC, Intel Xeon).", "r²SCAN+rVV10 single point in our DFT code, with a search for lower electronic states, 17 runs (93 to 153 atoms): 81 to 351 s each on 16 vCPUs (AMD EPYC, Intel Xeon).", "search for low forms with the learned potential PET-MAD and D3(BJ), 11 runs (96 to 153 atoms): 1,595 to 6,207 s each on 16 vCPUs (AMD EPYC, Intel Xeon).", "search for low forms with the learned potential PET-MAD and D3(BJ) (93 atoms): 1,671 s on 32 vCPUs (AMD EPYC).", "rev-vdW-DF2 single point in our DFT code, with a search for lower electronic states, 5 runs (93 to 153 atoms): 45 to 81 s each on 16 vCPUs (AMD EPYC).", "RPBE single point in our DFT code, with a search for lower electronic states, 5 runs (93 to 153 atoms): 38 to 63 s each on 16 vCPUs (AMD EPYC, Intel Xeon).", "HSE06-D3(BJ) single point in our DFT code, with a search for lower electronic states, 3 runs (93 to 153 atoms): 17 to 20 s each on one H200.", "ωB97M-V single point in our DFT code, with a search for lower electronic states, 3 runs (93 to 153 atoms): 39 to 49 s each on one H200.", "search for a molecule's low forms with the learned potential OrbMol-v2, 2 runs (15 to 57 atoms): 105 to 456 s each on 8 vCPUs (AMD EPYC).", "r²SCAN+rVV10 relaxation of a molecule in our DFT code, with the learned potential OrbMol-v2 choosing the steps, 3 runs (15 to 57 atoms): 28 to 160 s each on 16 vCPUs (AMD EPYC).", "r²SCAN+rVV10 single point of a molecule in our DFT code, with a search for lower electronic states (15 atoms): 48 s on 8 vCPUs (AMD EPYC).", "rev-vdW-DF2 single point of a molecule in our DFT code, with a search for lower electronic states (15 atoms): 30 s on 8 vCPUs (AMD EPYC).", "RPBE single point of a molecule in our DFT code, with a search for lower electronic states (15 atoms): 18 s on 8 vCPUs (AMD EPYC).", "HSE06-D3(BJ) single point of a molecule in our DFT code, with a search for lower electronic states, 2 runs (15 to 57 atoms): 13 to 16 s each on one H200.", "ωB97M-V single point of a molecule in our DFT code, with a search for lower electronic states, 2 runs (15 to 57 atoms): 21 to 52 s each on one H200.", "HSE06-D3(BJ) single point in our DFT code, with a search for lower electronic states, 2 runs (96 atoms): 21 to 23 s each on one H100.", "ωB97M-V single point in our DFT code, with a search for lower electronic states, 2 runs (96 atoms): 46 to 48 s each on one H100.", "r²SCAN+rVV10 single point of a molecule in our DFT code, with a search for lower electronic states, 2 runs (57 atoms): 103 to 133 s each on 16 vCPUs (AMD EPYC).", "rev-vdW-DF2 single point of a molecule in our DFT code, with a search for lower electronic states (57 atoms): 49 s on 16 vCPUs (AMD EPYC).", "RPBE single point of a molecule in our DFT code, with a search for lower electronic states (57 atoms): 44 s on 16 vCPUs (AMD EPYC)."]}